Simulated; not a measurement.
{"formula": "Sc2Au4Al3", "space_group": "Cmce", "property": "electric field gradients and quadrupole couplings", "method": {"name": "r²SCAN", "program": "dft", "known_error": "These runs use's own PAW data, which differ from the ground state's."}, "notes": ["The gradients are for atoms at rest. Vzz is the tensor's principal value of largest size. A coupling is the size of eQVzz/h, for the isotope's tabulated quadrupole moment Q (Stone, IAEA, INDC(NDS)-0833, 2021). A site's number counts its element's sites in the structure's order.", "Spin–orbit coupling is left out, which can move the gradients at and beside Au. In our tests it moved some heavy elements' by next to nothing, and Bi's in Bi₂Se₃ by over half."], "caution": "Some of these results are doubtful; see the notes after them.", "structure": {"cell": {"a": 5.641, "b": 15.358, "c": 7.427}, "sites": [["Sc", "8f", 0, 0.1008, 0.3982], ["Au", "8e", 0.25, 0.4378, 0.25], ["Au", "8f", 0, 0.1738, 0.0279], ["Al", "4a", 0, 0, 0], ["Al", "8e", 0.25, 0.2648, 0.25]], "relaxed_in": "r²SCAN", "starting_structure": "a calculated one from the Alexandria database"}, "values": {"sites": {"Sc": {"Vzz_1e21_V_per_m2": 1.94, "asymmetry": 0.68, "isotope": "45Sc", "quadrupole_coupling_size_MHz": 10.3, "highest_NQR_line_MHz": 2.1}, "Au1": {"Vzz_1e21_V_per_m2": -6.15, "asymmetry": 0.62, "Vzz_axis": "at 73° to its shortest bond (to Al)", "isotope": "197Au", "quadrupole_coupling_size_MHz": 81.3, "highest_NQR_line_MHz": 43.2}, "Au2": {"Vzz_1e21_V_per_m2": -10.5, "asymmetry": 0.01, "Vzz_axis": "at 64° to its shortest bond (to Al)", "isotope": "197Au", "quadrupole_coupling_size_MHz": 139, "highest_NQR_line_MHz": 69.3}, "Al1": {"Vzz_1e21_V_per_m2": 1.48, "asymmetry": 0.53, "isotope": "27Al", "quadrupole_coupling_size_MHz": 5.24, "highest_NQR_line_MHz": 1.5}, "Al2": {"Vzz_1e21_V_per_m2": 0.97, "asymmetry": 0.1, "isotope": "27Al", "quadrupole_coupling_size_MHz": 3.44, "highest_NQR_line_MHz": 1.03}}}, "ground_state": {"method": "r²SCAN", "program": "dft", "energy_above_hull_meV_per_atom": 46, "magnetic_order": "none"}, "notes_on_the_results": {"notes": ["At Au1, a coarser mesh of k-points changes the gradient by 7%.", "By Löwdin's projections in the DFT code, Au1's d orbitals hold 9.60 electrons, and dxy + dx²−y² − (dxz + dyz)/2 − dz² is −0.02, with z along the axis of Vzz; Au2's d orbitals hold 9.56 electrons, and dxy + dx²−y² − (dxz + dyz)/2 − dz² is +0.03, with z along the axis of Vzz. These counts move charge from anions to cations, so they compare only between sites with like neighbours, and to about 0.03 electron. A positive imbalance makes Vzz more positive, but uneven p orbitals, which aren't counted, often outweigh it.", "The gradient at Au1 and Au2 is less sure than the known error says. Those of linear gold(I) were 11 to 38% too small, and those of square-planar gold(III) up to 1.9 mm/s off, most of all where the measured one is near zero.", "At Sc, Al1 and Al2, a coarser mesh of k-points may change the gradient by up to a quarter, or by 0.04 × 10²¹ V/m² where it is small."]}, "run_times": {"this_property": ["r²SCAN single point with electric field gradients (18 atoms, 672 k-points): 2.9 min on 4 vCPUs (Intel Xeon).", "r²SCAN single point with electric field gradients on a coarser k-mesh as a check (18 atoms, 320 k-points): 2.0 min on 4 vCPUs (Intel Xeon).", "r²SCAN single point (18 atoms, 320 k-points): 31 s on 16 vCPUs (Intel Xeon).", "Together these used 28 vCPU-minutes."]}}